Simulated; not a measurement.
{"formula": "YAu", "space_group": "Pm-3m", "property": "relaxed structure and ground state", "method": {"name": "r²SCAN", "program": "dft", "spin_orbit_shift_from": {"band gap": "r²SCAN+SOC", "formation energy": "r²SCAN+SOC"}, "in_general": "The crystal is relaxed with density functional theory in a plane-wave PAW code, using r²SCAN, a meta-GGA functional, with spin. DFT starts from a learned potential's guess (PET-MAD or PET-OMat) where that lies near the starting structure, and from the starting structure too where the guess goes far. A few collinear magnetic orders are tried wherever a moment survives, and the relaxation keeps the starting symmetry unless such an order lowers it. All this is at 0 K, for perfectly ordered crystals, without zero-point energy, spin–orbit coupling, a Hubbard U or long-range dispersion forces."}, "structure": {"cell": {"a": 3.585}, "sites": [["Y", "1a", 0, 0, 0], ["Au", "1b", 0.5, 0.5, 0.5]], "relaxed_in": "r²SCAN", "starting_structure": "a measured one from the Crystallography Open Database", "before_relaxation": {"space_group": "Pm-3m", "cell": {"a": 3.559}, "sites": [["Y", "1a", 0, 0, 0], ["Au", "1b", 0.5, 0.5, 0.5]]}}, "values": {"volume_Å3_per_atom": 23.04, "density_g_per_cm3": 10.3, "formation_energy_eV_per_atom": -0.916, "cohesive_energy_eV_per_atom": 4.69, "band_gap_eV": 0.0, "formation_energy_with_spin_orbit_eV_per_atom": -0.945, "band_gap_with_spin_orbit_eV": 0.0, "magnetic_order": "none"}, "measured": ["Measured at an unlisted temperature: a = 3.559 Å (Chao et al., Journal of Applied Physics, 1963; COD 1510318). The relaxed volume is 2.2% larger."], "notes_on_the_results": {"notes": ["Relaxed YAu: space group Pm-3m, 2 atoms in the primitive cell, 23.04 Å³ per atom, 10.30 g/cm³", "Neighbours: Y has 8 Au at 3.11 Å and 6 Y at 3.59 Å. Au has 8 Y at 3.11 Å and 6 Au at 3.59 Å.", "Formation energy: −0.916 eV per atom, from hcp Y (space group P6_3/mmc, ferromagnetic in r²SCAN, unlike the real metal; the moments lower it by about 40 meV per atom) and fcc Au (space group Fm-3m).", "Magnetism: no moments. No lower state came from starting with parallel or opposed spins.", "Band gap (r²SCAN): none, so it is a metal. The density of states at the Fermi level, averaged over about 0.1 eV, is 0.51 per eV per atom.", "In r²SCAN it is a metal with spin–orbit coupling and without it. The coupling lowers the density of states at the Fermi level by 0.02 per eV per atom, to 0.49.", "In r²SCAN the coupling lowers the formation energy by 0.029 eV per atom, to −0.945."]}, "run_times": {"this_calculation": ["r²SCAN single point, 10 runs: from 1 s (2 atoms, 1,372 k-points, light settings) to 9 s (4 atoms, 864 k-points, spin-polarised, light settings) on 4 vCPUs (AMD EPYC), summing to 34 s.", "r²SCAN relaxation, 2 runs (2 atoms, 4 steps): 5 s (2,048 k-points) and 8 s (4,394 k-points) on 4 vCPUs (AMD EPYC).", "r²SCAN single point with band energies (2 atoms, 11×11×11 k-mesh, bands at 176 k-points): 2 s on 4 vCPUs (AMD EPYC).", "r²SCAN single point with density of states (2 atoms, 3,456 k-points): 3 s on 4 vCPUs (AMD EPYC).", "r²SCAN+SOC single point with density of states (2 atoms, 3,456 k-points): 20 s on 4 vCPUs (AMD EPYC).", "Together these used 4.8 vCPU-minutes."]}}